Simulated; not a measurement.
{"formula": "BaAl4O7", "space_group": "Pmn2_1", "property": "electronic permittivity and Born charges", "method": {"name": "HSE06 perturbation theory, with the ions held, on the structure from r²SCAN", "program": "dft", "known_error": "In our tests of HSE06 on 19 crystals without moments, the electronic permittivity was typically 2% from the measured one, and at worst 35% too low."}, "notes": ["The indices and the reflectance, at normal incidence, hold well below the gap and above the vibrations, and the polarisability is by Clausius and Mossotti's relation. A single permittivity is a mean over directions, and the single index and the reflectance follow from the mean electronic permittivity. The principal indices are listed lowest first, and the birefringence is their spread.", "Tensors have x along a and y in the plane of a and b, and a Born tensor is that of the atom at its site's listed position, with a row for each direction of the field. An element's sites are numbered in the structure's order.", "The structure's stability wasn't tested in HSE06.", "The remaining notes are on the crystal's structure and ground state.", "The gap in r²SCAN is typically 20 to 30% too narrow, by our tests."], "caution": "The crystal's structure or ground state is in some doubt; see the notes after the results.", "structure": {"cell": {"a": 12.823, "b": 5.151, "c": 4.902}, "sites": [["Ba", "2a", 0, 0.1774, 0], ["Al", "4b", 0.1188, 0.6794, 0.4802], ["Al", "4b", 0.2495, 0.1781, 0.4708], ["O", "2a", 0, 0.7966, 0.3668], ["O", "4b", 0.1324, 0.735, 0.8288], ["O", "4b", 0.1365, 0.3515, 0.4076], ["O", "4b", 0.2232, 0.8641, 0.3259]], "relaxed_in": "r²SCAN", "starting_structure": "a calculated one from the Alexandria database"}, "values": {"electronic_permittivity": 2.72, "refractive_index": 1.65, "principal_refractive_indices": [1.642, 1.649, 1.652], "birefringence": 0.01, "reflectance_below_the_gap": 0.06, "electronic_polarisability_Å3_per_formula_unit": 14.1, "electronic_permittivity_tensor": [[2.7, 0, 0], [0, 2.72, 0], [0, 0, 2.73]], "born_charges_e": [{"site": "Ba", "mean": 2.67, "tensor": [[2.58, 0, 0], [0, 2.76, 0.03], [0, 0.03, 2.68]]}, {"site": "Al1", "mean": 2.54, "tensor": [[2.54, -0.03, 0.09], [-0.02, 2.56, 0.05], [0.03, 0.02, 2.53]]}, {"site": "Al2", "mean": 2.55, "tensor": [[2.55, 0, 0.05], [-0.05, 2.46, -0.01], [0, 0.01, 2.63]]}, {"site": "O1", "mean": -1.84, "tensor": [[-2.21, 0, 0], [0, -1.69, 0.29], [0, 0.28, -1.63]]}, {"site": "O2", "mean": -1.81, "tensor": [[-1.8, -0.03, -0.2], [-0.06, -1.59, -0.18], [-0.2, -0.18, -2.06]]}, {"site": "O3", "mean": -1.85, "tensor": [[-1.85, 0.24, -0.18], [0.29, -2.13, -0.15], [-0.15, -0.11, -1.57]]}, {"site": "O4", "mean": -1.84, "tensor": [[-1.61, -0.32, 0.24], [-0.31, -1.84, -0.11], [0.23, -0.11, -2.06]]}]}, "ground_state": {"method": "r²SCAN", "program": "dft", "energy_above_hull_meV_per_atom": 38, "magnetic_order": "none"}, "notes_on_the_results": {"notes": ["The remaining notes are on the crystal's structure and ground state.", "Another structure of this formula, one built by analogy with a form of SrAl₄O₇, in space group C2/c, lies 21 meV per atom below the crystal."]}, "run_times": {"this_property": ["HSE06 single point (24 atoms, 8 k-points): 15 s on 16 vCPUs (AMD EPYC).", "HSE06 DFPT permittivity and Born charges with their ground state (24 atoms, 8 k-points, further k-points of its own for the field's response): 2.4 min on 16 vCPUs (Intel Xeon).", "Together these used 42 vCPU-minutes."]}}